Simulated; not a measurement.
{"formula": "C8H11Cl2O2PPd", "space_group": "P-1", "property": "spin–orbit splittings at the band edges", "method": {"name": "r²SCAN with spin–orbit coupling", "program": "dft", "known_error": "In our tests on 11 semiconductors with no atom heavier than tellurium, r²SCAN's split-off energies were typically 5% under the measured ones (in Carrier and Wei, arXiv:cond-mat/0403409), while its gaps are usually too narrow, and its spin splittings have had only one test against measurement (Sakano et al., arXiv:1205.3005)."}, "notes": ["The bands, and so the gap, were made self-consistent with spin–orbit coupling, with no atom moved.", "The crystal has an inversion, which with time reversal keeps every level twofold, so no band's spins are split.", "Coordinates of k are in the reciprocal axes of the conventional cell.", "The remaining notes are on the crystal's structure and ground state.", "In a crystal of molecules, the gap in r²SCAN+rVV10 was typically 35 to 45% narrower than by G₀W₀ in our tests."], "values": {"r²SCAN_gap_without_the_coupling_eV": 2.6, "r²SCAN_gap_with_the_coupling_eV": 2.57, "valence_top_at": "near k = (−0.17, 0.17, 0.17)", "conduction_bottom_at": "zone-boundary point k = (0, 0.5, 0)", "valence_spin_splitting_meV": 0, "valence_spin_splitting_coefficient_α_eV_Å": 0, "conduction_spin_splitting_meV": 0, "conduction_spin_splitting_coefficient_α_eV_Å": 0}, "structure": {"cell": {"a": 6.848, "b": 8.88, "c": 9.804, "alpha": 87.4, "beta": 91.5, "gamma": 69.54}, "sites": [["Pd", "2i", 0.1008, 0.3758, 0.1471], ["H", "2i", 0.0622, 0.576, 0.5606], ["H", "2i", 0.0881, 0.1055, 0.8009], ["H", "2i", 0.0924, 0.6979, 0.4185], ["H", "2i", 0.1682, 0.0114, 0.6441], ["H", "2i", 0.227, 0.9971, 0.0279], ["H", "2i", 0.2634, 0.6617, 0.5665], ["H", "2i", 0.2712, 0.4164, 0.8044], ["H", "2i", 0.3498, 0.9685, 0.7865], ["H", "2i", 0.3705, 0.9378, 0.4612], ["H", "2i", 0.3432, 0.3161, 0.5716], ["H", "2i", 0.4866, 0.26, 1.0047], ["C", "2i", 0.1048, 0.6794, 0.5292], ["C", "2i", 0.187, 0.9965, 0.7553], ["C", "2i", 0.2802, 0.9828, 0.2464], ["C", "2i", 0.3227, 0.928, 0.1151], ["C", "2i", 0.402, 0.8952, 0.3595], ["C", "2i", 0.3959, 0.3031, 0.7903], ["C", "2i", 0.4359, 0.248, 0.6599], ["C", "2i", 0.4842, 0.7847, 0.0968], ["P", "2i", 0.0663, 0.1672, 0.2573], ["O", "2i", 0.0419, 0.177, 0.4177], ["O", "2i", 0.1337, 0.8603, 0.8054], ["Cl", "2i", 0.1377, 0.6117, 0.0305], ["Cl", "2i", 0.3518, 0.3665, 0.31]], "relaxed_in": "r²SCAN+rVV10", "starting_structure": "a measured one from the Crystallography Open Database"}, "ground_state": {"method": "r²SCAN+rVV10", "program": "dft", "energy_above_hull_meV_per_atom": 154, "magnetic_order": "none"}, "notes_on_the_results": {"notes": ["Without the coupling, neither edge is a threefold level that lies clear of the other bands, so no split-off energy is given."]}, "run_times": {"this_property": ["r²SCAN single point, 2 runs (50 atoms): 8 s (24 k-points) and 18 s (80 k-points) on 16 vCPUs (AMD EPYC).", "r²SCAN single point with band energies, 3 runs (50 atoms, 24 k-points): from 12 s (bands at 15 k-points) to 23 s (bands at 77 k-points) on 16 vCPUs (AMD EPYC), summing to 57 s.", "r²SCAN+SOC single point with band energies (50 atoms, 24 k-points, with a search for the band edges over many further k-points): 26 s on 16 vCPUs (AMD EPYC).", "Together these used 29 vCPU-minutes."]}}